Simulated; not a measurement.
{"formula": "Zn2MnF6", "space_group": "R3", "property": "magnetocrystalline anisotropy and orbital moments", "method": {"name": "r²SCAN with spin–orbit coupling, in the projected form, by second variation", "program": "dft", "known_error": "On insulators with first-row d³ or high-spin d⁵ ions in our tests, it missed the measured anisotropy by up to 0.35 meV per magnetic atom. On eight of those in the DFT code, second variation missed by up to 0.13 meV, which was half of that crystal's measured value, and gave the wrong sign for one with a tiny anisotropy. r²SCAN has no unique form for spins that can tilt. On 60 random magnets with small cells, in the DFT code but with older PAW data and coarser k-meshes, the spin–orbit part in its multicollinear form, which we trust less, differed from the projected form's by a median of 21%, and had the other sign for 6. In the projected form, second variation came within 10% of self-consistent runs for 56 of the 58 of those that had both."}, "notes": ["These values belong to the calculated collinear order, which may well not be the real one, and another order would have others.", "The anisotropy is for 0 K, and includes the dipolar energy. We haven't tested the orbital moments against measurements.", "An element's sites are numbered as they come in the structure.", "The remaining notes are on the crystal's structure and ground state.", "In our tests on five chlorides and bromides, the gap in r²SCAN with a U was up to 1.5 eV too narrow. We have tested no fluoride, whose gap may be several eV too narrow.", "r²SCAN+U can choose the wrong magnetic order, or give one to a crystal that really has none."], "caution": "Some of these results are doubtful; see the notes after them.", "values": {"anisotropy_constant_MJ_per_m3": -0.0089, "anisotropy_energy_meV_per_magnetic_atom": -0.0064, "easy_plane_at_right_angles_to": "c", "direction_is_clear_of_the_known_error": false, "spin_magnetisation_T": 0.5, "orbital_moments_μB": {"spins along c": {"Mn": 0.002}, "spins along a": {"Mn": 0.002}}}, "structure": {"cell": {"a": 5.349, "c": 14.078}, "sites": [["Zn", "3a", 0, 0, 0], ["Zn", "3a", 0, 0, 0.2011], ["Mn", "3a", 0, 0, 0.5043], ["F", "9b", 0.0091, 0.3403, 0.5936], ["F", "9b", 0.0344, 0.6314, 0.7667]], "relaxed_in": "r²SCAN+U (U = 1.7 eV on Mn)", "starting_structure": "a calculated one from the Alexandria database"}, "ground_state": {"method": "r²SCAN+U", "program": "dft", "energy_above_hull_meV_per_atom": 69, "magnetic_order": "ferromagnetic", "kind_of_order_is_decided_in_this_method": false}, "notes_on_the_results": {"notes": ["Spin–orbit coupling is added to the collinear state by second variation. In r²SCAN the spin moments within atomic spheres are Mn 4.20, F2 0.04 μB. This calculation leaves out the U, so its moments and gap differ from the ground state's. Without spin–orbit coupling, and on a rough k-mesh, the gap is about 2.2 eV.", "The spins come out lying in the plane at right angles to c. Along c they cost 0.0064 meV per magnetic atom more, so K = −0.0089 MJ/m³. K is less than semilocal functionals usually miss by in an insulator, so which direction is easier isn't settled.", "In meV per magnetic atom, the energy along a less that along c is made of +0.0009 from spin–orbit coupling in second variation and −0.0073 from the dipolar fields between the atoms (without a sample's shape). Half the change in each element's spin–orbit energy is Zn −0.0009, Mn −0.0031, F +0.0047. That splits what two elements cause together equally between them, and would add up to the first part if second order were exact.", "Orbital moments are means over a site's atoms, projected on orthogonalised (Löwdin) atomic orbitals, in second variation, and positive where parallel to the atom's spin.", "The anisotropy field 2|K|/M would be 0.045 T, but no field, magnetic hardness or energy product is given as a value, since K's sign isn't settled.", "The elements' parts nearly cancel, so second variation may be far off a self-consistent result.", "The dipolar part is summed over the spin density of the run without spin–orbit coupling. It leaves out each atom's field on itself, taking an atom to be all the points that lie nearest to it. With touching spheres as the atoms, it would be +0.0000 meV per magnetic atom, in place of −0.0073.", "In its projected form, r²SCAN sees the spin density only along the direction that is being tested, so a tilt of the spins away from that direction has no exchange field.", "The finest k-mesh has 784 points, with a smearing of 0.05 eV. The directions are compared by their free energies at that smearing. The PAW data and the cutoff, of 627 eV, are the defaults of the DFT code.", "The remaining notes are on the crystal's structure and ground state.", "The magnetic order is undecided, since the lowest states are too close to rank with confidence.", "The gap depends on the order: in r²SCAN+U and on the same k-points, another state, with opposed spins and no net moment, has a gap that is 0.17 eV wider."]}, "run_times": {"this_property": ["r²SCAN single point (9 atoms, 98 k-points, spin-polarised): 14 s on 4 vCPUs (Intel Xeon).", "NumPy and SciPy, dipolar sum over the spin density: 6 s on 4 vCPUs (Intel Xeon).", "r²SCAN single point with force-theorem magnetic anisotropy, continued from the converged state, 2 runs (9 atoms, 98 k-points, spin-polarised): 28 s and 97 s (784-point k-mesh for the non-self-consistent bands) on 4 vCPUs (Intel Xeon).", "Together these used 9.7 vCPU-minutes."]}}